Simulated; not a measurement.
{"formula": "AgCu2F8", "space_group": "I222", "property": "electric field gradients and quadrupole couplings", "method": {"name": "r²SCAN", "program": "dft", "known_error": "In our tests on 74 crystals, none a known magnet or with a U, 83 quadrupole couplings lay typically 10% from the measured ones, but small ones can be far off, and in four salts with nearly degenerate d orbitals Fe's Mössbauer splittings were mostly 1.6 to 3 times too large."}, "notes": ["The gradients are for atoms at rest. Vzz is the tensor's principal value of largest size. A coupling is the size of eQVzz/h, for the isotope's tabulated quadrupole moment Q (Stone, IAEA, INDC(NDS)-0833, 2021). A site's number counts its element's sites in the structure's order.", "The gradients are those of the magnetic state, whose order, uneven filling of the orbitals or slight distortion can give a site a gradient or an asymmetry that the structure's symmetry forbids. Where it makes a site's atoms differ, the largest is given. An NQR line leaves out the hyperfine field of that order, which would split it.", "The remaining notes are on the crystal's structure and ground state.", "r²SCAN can choose the wrong magnetic order, or give one to a crystal that really has none."], "caution": "The crystal's structure or ground state is in some doubt; see the notes after the results.", "values": {"sites": {"Ag": {"Vzz_1e21_V_per_m2": -21.1, "asymmetry": 0.25}, "Cu": {"Vzz_1e21_V_per_m2": -23.2, "asymmetry": 0.02, "Vzz_axis": "at 88° to its shortest bond (to F)", "isotope": "63Cu", "quadrupole_coupling_size_MHz": 124, "highest_NQR_line_MHz": 61.8}, "F1": {"Vzz_1e21_V_per_m2": 21.4, "asymmetry": 0.12}, "F2": {"Vzz_1e21_V_per_m2": 18.6, "asymmetry": 0.62}}}, "structure": {"cell": {"a": 5.2, "b": 5.205, "c": 10.534}, "sites": [["Ag", "2a", 0, 0, 0], ["Cu", "4j", 0, 0.5, 0.2707], ["F", "8k", 0.1743, 0.3301, 0.8447], ["F", "8k", 0.1858, 0.3451, 0.6111]], "relaxed_in": "r²SCAN", "starting_structure": "a calculated one from the Alexandria database"}, "ground_state": {"method": "r²SCAN", "program": "dft", "energy_above_hull_meV_per_atom": 132, "magnetic_order": "ferromagnetic", "kind_of_order_is_decided_in_this_method": false}, "notes_on_the_results": {"notes": ["Among the atoms of Cu, Vzz lies along 2 different directions.", "By Löwdin's projections, Cu's d orbitals hold 8.95 electrons, and dxy + dx²−y² − (dxz + dyz)/2 − dz² is −0.87, with z along the axis of Vzz. These counts move charge from anions to cations, so they compare only between sites with like neighbours, and to about 0.03 electron. A positive imbalance makes Vzz more positive, but uneven p orbitals, which aren't counted, often outweigh it.", "The remaining notes are on the crystal's structure and ground state.", "The crystal's relaxation began in space group I422 with 11 atoms in the primitive cell, and didn't keep that symmetry.", "Another structure of this formula, one built by analogy with a form of AgAu₂F₈, in space group P2_1/c, lies 25 meV per atom below the crystal.", "The magnetic order is undecided, since the lowest states are too close to rank with confidence.", "The gap depends on the order: in r²SCAN and on the same k-points, another state, with opposed spins and no net moment, has a gap that is 0.11 eV wider.", "Without a U, the gap in r²SCAN of a compound with moments on an open d shell can be several times too narrow."]}, "run_times": {"this_property": ["r²SCAN single point with electric field gradients (22 atoms, 300 k-points, spin-polarised): 91 s on 16 vCPUs (AMD EPYC).", "r²SCAN single point (22 atoms, 300 k-points, spin-polarised): 2.3 min on 16 vCPUs (AMD EPYC).", "Together these used 62 vCPU-minutes."]}}